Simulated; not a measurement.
{"formula": "Si5O(PO4)6", "space_group": "R-3", "property": "surface energy and band edges", "of": {"face": "(0 0 0 1)", "terminations": ["Si, with 3 O at 0.98 Å beneath it as cut", "3 O, with 3 O at 0.87 Å and 3 P at 1.25 Å beneath it as cut"]}, "method": {"name": "r²SCAN on a slab", "program": "dft"}, "notes": ["The cut breaks 5.6 Si–O (1.76 Å) bonds per nm², for the two new faces together.", "The slab's two sides differ, so its energy and stress are their means, and any pair of numbers is in the order of the terminations.", "The slab is bare and stoichiometric. A learned potential (PET-OMat) chose its cut.", "The remaining notes are on the crystal's structure and ground state.", "The gap in r²SCAN is typically 20 to 30% too narrow, by our tests."], "caution": "Some of these results are doubtful; see the notes after them.", "values": {"mean_surface_energy_J_per_m2": null, "ionisation_energy_eV": null, "electron_affinity_eV": null}, "structure": {"cell": {"a": 7.868, "c": 24.196}, "sites": [["Si", "3a", 0, 0, 0], ["Si", "6c", 0, 0, 0.1799], ["Si", "6c", 0, 0, 0.4342], ["P", "18f", 0.0191, 0.2856, 0.9075], ["O", "3b", 0, 0, 0.5], ["O", "18f", 0.0206, 0.8188, 0.4101], ["O", "18f", 0.0647, 0.2092, 0.9593], ["O", "18f", 0.0804, 0.8742, 0.7783], ["O", "18f", 0.0828, 0.87, 0.1374]], "relaxed_in": "r²SCAN", "starting_structure": "a calculated one from the Materials Project", "slab": {"atoms": 108, "thickness_A": 24.2, "surface_cell": {"a": 7.87, "b": 7.87, "gamma": 120.0}}}, "ground_state": {"method": "r²SCAN", "program": "dft", "energy_above_hull_meV_per_atom": 0, "magnetic_order": "none"}, "notes_on_the_results": {"notes": ["As cut, the slab has an electric field inside, from a polar cut or from charge that passes between its sides, and it wasn't relaxed. Another termination of this face needn't have one. Such a field tilts a slab's levels, and makes its energy depend on its thickness. So its figures are unreliable, and none is given as a value."], "on_the_method": {"known_error": "None applies, since it gives no value."}}, "run_times": {"this_property": ["The learned potential PET-OMat, first guess at the structure, which DFT may not use (36 atoms): 15 s on 4 vCPUs (Intel Xeon).", "The learned potential PET-OMat, screening and relaxations of candidate slabs, 6 runs: from 1.8 min (at most 128 atoms, 1 face) to 12 min (at most 200 atoms, 5 faces) on 16 vCPUs, summing to 37 min.", "r²SCAN relaxation in a fixed cell, 5 runs (cell with vacuum): from 42 s (72 atoms, 6 k-points, 7 steps) to 2.9 min (216 atoms, 4 k-points, 9 steps) on 16 vCPUs (AMD EPYC), summing to 9.5 min.", "r²SCAN single point, 14 runs: from 13 s (36 atoms, 36 k-points) to 3.9 min (108 atoms, 42 k-points, cell with vacuum) on 16 vCPUs (AMD EPYC), summing to 14 min.", "r²SCAN single point, 3 runs (36 atoms): from 11 s (3×3×3 k-mesh) to 38 s (45 k-points) on 4 vCPUs (AMD EPYC), summing to 72 s.", "r²SCAN single point with band energies, 2 runs (cell with vacuum): 80 s (108 atoms, 9 k-points, bands at 17 k-points) and 3.9 min (216 atoms, 4 k-points, bands at 14 k-points) on 16 vCPUs (AMD EPYC).", "r²SCAN single point with band energies, 2 runs (36 atoms, bands at 1 k-point): 10 s (16 k-points) and 11 s (25 k-points) on 4 vCPUs (AMD EPYC).", "HSE06 single point with band energies (36 atoms, 16 k-points, bands at 1 k-point): 18 s on 16 vCPUs (AMD EPYC).", "HSE06 single point (144 atoms, 1 k-point, cell with vacuum): 81 s on 16 vCPUs (AMD EPYC).", "Together these used 18 vCPU-hours.", "These runs were for 5 cuts of its faces together."]}}